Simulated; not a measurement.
{"formula": "Ba2Zn3In2", "space_group": "C2/m", "property": "relaxed structure and formation energy", "method": {"name": "r²SCAN", "program": "dft", "known_error": "On alloys and other crystals with few anions or none in our tests, it missed measured formation enthalpies by 0.05 eV per atom and volumes by 1.5% on average. Its competing phases and elements may have used any of our builds. Put on one zero, their energies agreed within 0.13 meV per atom in nine of ten, but about one magnetic run in fifty ended in another state."}, "notes": ["A learned potential took the relaxation's first steps, and DFT finished it. No distortion of lower symmetry was looked for, except any that an order of spins or orbitals brings, so the crystal may be unstable against one.", "The hull is built from a list of measured and predicted phases of these elements, in the same method. Most of those were relaxed by a learned potential and then loosely by DFT, which in a few left the potential's cell as it was.", "The states at the Fermi level are averaged over about 0.1 eV.", "A label such as Zn1 counts that element's sites, in the structure's order.", "The formation energy is relative to bcc Ba, hcp Zn and tetragonal In.", "Our list of phases has no other structure of this formula, so none was compared."], "structure": {"cell": {"a": 12.969, "b": 4.606, "c": 7.218, "beta": 105.34}, "sites": [["Ba", "4i", 0.3251, 0, 0.2764], ["Zn", "2a", 0, 0, 0], ["Zn", "4i", 0.0383, 0, 0.36], ["In", "4i", 0.4002, 0, 0.8133]], "relaxed_in": "r²SCAN", "before_relaxation": {"source": "a calculated one from the Alexandria database", "space_group": "C2/m", "cell": {"a": 12.919, "b": 4.71, "c": 7.281, "beta": 106.43}, "sites": [["Ba", "4i", 0.3266, 0, 0.2756], ["Zn", "2a", 0, 0, 0], ["Zn", "4i", 0.0438, 0, 0.3651], ["In", "4i", 0.3955, 0, 0.8108]]}}, "values": {"formation_energy_eV_per_atom": -0.343, "energy_above_hull_meV_per_atom": 92, "cohesive_energy_eV_per_atom": 2.24, "band_gap_eV": 0.0, "states_at_fermi_level_per_eV_per_atom": 0.74, "unenhanced_sommerfeld_coefficient_mJ_per_K2_per_mol_of_atoms": 1.73, "density_g_per_cm3": 5.59, "volume_Å3_per_atom": 29.7, "magnetic_order": "none", "dimensions_of_bonding": 3, "is_polar": false, "nearest_neighbours_Å": {"Zn–Zn": 2.48, "Zn–In": 2.81, "Ba–Zn": 3.53}, "neighbours": {"Ba": "8 Zn at 3.53 to 4.16 Å, 5 In at 3.64 to 3.79 Å and 4 Ba (2 at 4.57 and 2 at 4.61 Å)", "Zn1": "2 Zn at 2.51 Å (180° apart) and 4 In at 2.81 Å", "Zn2": "2 Zn at 2.48 and 2.51 Å (146° apart), 2 In at 2.83 Å and 5 Ba (2 at 3.53, 2 at 3.59 and 1 at 3.92 Å)", "In": "4 Zn (2 at 2.81 and 2 at 2.83 Å), 1 In at 3.20 Å and 5 Ba at 3.64 to 3.79 Å"}, "lowest_mixture_of_other_formulas": [{"formula": "BaZn5", "space_group": "Cmcm", "share_of_atoms": 0.514, "formation_energy_eV_per_atom": -0.26, "structure_is_from": "the Materials Project"}, {"formula": "BaIn2", "space_group": "Imma", "share_of_atoms": 0.257, "formation_energy_eV_per_atom": -0.655, "structure_is_from": "the Materials Project"}, {"formula": "BaIn", "space_group": "Cmcm", "share_of_atoms": 0.229, "formation_energy_eV_per_atom": -0.579, "structure_is_from": "the Materials Project"}], "energy_above_that_mixture_meV_per_atom": 92}, "notes_on_the_results": {"notes": ["No lower state came from starting with parallel spins."]}, "run_times": {"relaxation_and_ground_state": ["The learned potential PET-MAD, first guess at the structure, which DFT may not use (7 atoms): 11 s on 4 vCPUs (AMD EPYC).", "r²SCAN single point, 4 runs (7 atoms): from 12 s (192 k-points, light settings) to 23 s (192 k-points, spin-polarised, light settings) on 4 vCPUs (AMD EPYC), summing to 74 s.", "r²SCAN single point (7 atoms, 512 k-points): 10 s on 16 vCPUs (AMD EPYC).", "r²SCAN relaxation, 2 runs (7 atoms): 12 s (192 k-points, 5 steps) and 17 s (512 k-points, 4 steps) on 16 vCPUs (AMD EPYC).", "r²SCAN single point with band energies (7 atoms, 225 k-points, bands at 282 k-points): 8 s on 16 vCPUs (AMD EPYC).", "Together these used 18 vCPU-minutes."]}}